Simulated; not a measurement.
{"formula": "Th(AsO4)Cl", "space_group": "C2/m", "property": "effective masses", "method": {"name": "r²SCAN without spin–orbit coupling or phonons, as the bare bands' conductivity masses, averaged over each edge's carriers at 300 K", "program": "The DFT code and BoltzTraP2 26.3.1", "known_error": "We have no test on the bands of thorium, whose masses depend strongly on the functional."}, "notes": ["A carrier's mass is the harmonic mean over directions.", "The distance to the next band is the least at one k-point, among the states within 0.1 eV of the edge.", "Values are capped at 50 mₑ. A heavier mass is only rough, and the interpolation's noise can make it far too light.", "In reality an actinide's 5f bands are much changed by spin–orbit coupling and by correlation, which are left out, so the figures for any edge that is made of them are only a rough guide.", "The remaining notes are on the crystal's structure and ground state.", "The gap in r²SCAN is typically 20 to 30% too narrow, by our tests."], "values": {"electron_mass_mₑ": 2.5, "electron_masses_by_direction_mₑ": {"along b": 1.8, "along c": 1.9, "normal to the bc plane": 10}, "electron_density_of_states_mass_mₑ": 4.0, "effective_density_of_conduction_states_at_300_K_per_cm3": 2e+20, "conduction_bottom_at": "Γ", "distance_to_the_next_conduction_band_eV": 0.46, "hole_mass_mₑ": 1.8, "hole_masses_by_direction_mₑ": {"along c": 0.61, "normal to the bc plane": "over 50", "along b": "over 50"}, "hole_density_of_states_mass_mₑ": 9.1, "effective_density_of_valence_states_at_300_K_per_cm3": 6.9e+20, "valence_top_at": "Γ", "distance_to_the_next_valence_band_eV": 0.18}, "structure": {"cell": {"a": 10.189, "b": 7.197, "c": 6.812, "beta": 105.19}, "sites": [["Th", "4i", 0.236, 0, 0.1422], ["As", "4i", 0.3636, 0, 0.7325], ["O", "4i", 0.2829, 0, 0.4865], ["O", "4i", 0.4686, 0, 0.229], ["O", "8j", 0.1899, 0.3205, 0.1431], ["Cl", "4i", 0.0209, 0, 0.7674]], "relaxed_in": "r²SCAN", "starting_structure": "a calculated one from the Alexandria database"}, "ground_state": {"method": "r²SCAN", "program": "dft", "energy_above_hull_meV_per_atom": 0, "magnetic_order": "none"}, "notes_on_the_results": {"notes": ["Holes, whose edge lies at Γ: 0.61 mₑ along c, 140 normal to the bc plane and 260 along b, with a harmonic mean of 1.82. Their density-of-states mass, with all bands and valleys, is 9.14 mₑ. At the edge's own wavevector, the next band lies 0.33 eV lower. Among the states within 0.1 eV of the edge, that vertical distance falls to about 0.18 eV."]}, "run_times": {"this_property": ["r²SCAN single point with band energies, 5 runs (14 atoms, 48 k-points): from 6 s (bands at 72 k-points) to 18 s (bands at 320 k-points) on 16 vCPUs (AMD EPYC), summing to 60 s.", "r²SCAN single point with band energies (14 atoms, 48 k-points, bands at 1 k-point): 13 s on 4 vCPUs (Intel Xeon).", "BoltzTraP2, band interpolation and Boltzmann transport (14 atoms, 6 bands, 596 irreducible k-points): 7 s on 4 vCPUs (AMD EPYC).", "Together these used 17 vCPU-minutes."]}}